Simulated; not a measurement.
{"formula": "Pd2In2Sn", "space_group": "Pmmn", "property": "orbital make-up of the electronic states", "method": {"name": "r²SCAN, with Löwdin's projections of the states", "program": "our DFT code", "known_error": "In our tests on 61 crystals, our DFT code and VASP agreed within 0.05 eV on a centre and 1 point on a share nine times in ten, but another choice of orbitals often changes a share by 10 to 60% of itself, and typically moves a centre by 0.1 eV, or by 0.3 for an early metal's d and 0.7 for a metal's p."}, "notes": ["Our DFT code projects the states on free atoms' orbitals, made orthogonal by Löwdin's method, and our own script averages over energy, so counts and shares are approximate.", "A shell's centre is the mean energy of the middle 80% of its filled states, over all its element's atoms, and its marks are the means around their 10% and 90% points. Its count includes its share of the bonds, so a formally empty shell has one too.", "Energies are from the Fermi level, and states are counted down to −12 eV, or −17 for In 5s, In 5p, Sn 5s and Sn 5p. A shell may have gaps between its marks, so its centre is a mean and needn't be a level. Weight in a distant band can pull a mark far out, and the centre too.", "Densities of states are of both spins, and are converged to about 5%, except beside narrow peaks and in dips. Those at the Fermi level are averaged over about 0.1 eV, so beside a steep edge they take in its tail.", "The rest of the states lies in shells that aren't named, such as most elements' outer s, or in no orbital, as between the atoms. Most metals' empty p shells aren't projected on, so their neighbours' counts and shares take in part of that weight.", "These states are calculated without spin–orbit coupling, which would split In 5p and Sn 5p."], "structure": {"origin_choice": 2, "cell": {"a": 4.568, "b": 4.59, "c": 9.704}, "sites": [["Pd", "2a", 0.25, 0.25, 0.0018], ["Pd", "2a", 0.25, 0.25, 0.6664], ["In", "2b", 0.25, 0.75, 0.502], ["In", "2b", 0.25, 0.75, 0.8243], ["Sn", "2b", 0.25, 0.75, 0.1729]], "relaxed_in": "r²SCAN", "starting_structure": "a calculated one from the Alexandria database"}, "values": {"filled_shells": {"Pd 4d": {"electrons_per_atom": 9.4, "centre_eV": -3.5, "lower_mark_eV": -5.0, "upper_mark_eV": -2.1}, "In 5s": {"electrons_per_atom": 1.1, "centre_eV": -5.95, "lower_mark_eV": -8.6, "upper_mark_eV": -1.4}, "In 5p": {"electrons_per_atom": 2.0, "centre_eV": -3.52, "lower_mark_eV": -8.0, "upper_mark_eV": -0.6}, "Sn 5s": {"electrons_per_atom": 1.4, "centre_eV": -7.62, "lower_mark_eV": -9.8, "upper_mark_eV": -1.4}, "Sn 5p": {"electrons_per_atom": 2.5, "centre_eV": -3.72, "lower_mark_eV": -7.1, "upper_mark_eV": -0.7}}, "states_at_the_fermi_level_per_eV_per_atom": 0.28, "mean_states_per_eV_per_atom_in_ranges_from_the_fermi_level": {"−1.5 to 0 eV": 0.43, "−0.3 to 0 eV": 0.32, "0 to 0.3 eV": 0.25, "0 to 1.5 eV": 0.32}, "shares_at_the_fermi_level_percent": {"In 5p": 37, "Sn 5p": 23, "Pd 4d": 21, "In 5s": 8, "Sn 5s": 4, "the rest": 7}, "states_at_the_fermi_level_per_eV_per_atom_of_its_element": {"Pd 4d": 0.15, "In 5s": 0.058, "In 5p": 0.26, "Sn 5s": 0.053, "Sn 5p": 0.33}}, "ground_state": {"method": "r²SCAN", "program": "our DFT code", "energy_above_hull_meV_per_atom": 50, "magnetic_order": "none"}, "notes_on_the_results": {"notes": ["Within 1.5 eV of the Fermi level the density of states, per eV and atom and averaged over about 0.1 eV, is highest (0.55) at −1.25 eV. Within 1.5 eV of the Fermi level it is lowest (0.24) at +0.20 eV."]}, "run_times": {"this_property": ["Our DFT code, r²SCAN single point with density of states (10 atoms, 256 k-points, 1,470-point k-mesh for the density of states): 25 s on 16 vCPUs (AMD EPYC)."]}}